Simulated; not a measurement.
{"formula": "Cs2Bi8Se13", "space_group": "P2_1/m", "property": "orbital make-up of the electronic states", "method": {"name": "r²SCAN+rVV10, with Löwdin's projections of the states", "program": "our DFT code", "known_error": "In our tests on 61 crystals, our DFT code and VASP agreed within 0.05 eV on a centre and 1 point on a share nine times in ten, but another choice of orbitals often changes a share by 10 to 60% of itself, and typically moves a centre by 0.1 eV, or by 0.3 for an early metal's d and 0.7 for a metal's p."}, "notes": ["Our DFT code projects the states on free atoms' orbitals, made orthogonal by Löwdin's method, and our own script averages over energy, so counts and shares are approximate.", "A shell's centre is the mean energy of the middle 80% of its filled states, over all its element's atoms, and its marks are the means around their 10% and 90% points. Its count includes its share of the bonds, so a formally empty shell has one too.", "Energies are from the valence-band top, and states are counted down to −17 eV. A shell may have gaps between its marks, so its centre is a mean and needn't be a level. Weight in a distant band can pull a mark far out, and the centre too.", "The shares of the highest filled and the lowest empty state are means over any states that are degenerate with them. Those within 0.3 eV can differ, since a flatter band nearby can outweigh that state.", "The rest of the states lies in shells that aren't named, such as most elements' outer s, or in no orbital, as between the atoms. Most metals' empty p shells aren't projected on, so their neighbours' counts and shares take in part of that weight.", "The empty d shell of Cs isn't projected on, so the other atoms' shares take in part of that weight.", "These states are calculated without spin–orbit coupling, which would split Bi 6p, Cs 5p and Se 4p, and could mix or swap the make-up of the band edges.", "The remaining notes are on the crystal's structure and ground state.", "The ground state's band edges weren't searched for again with spin–orbit coupling, so its gap with that may be too wide. The ground state's two gaps alone don't show whether spin–orbit coupling has inverted the bands.", "Without spin–orbit coupling, the gap in r²SCAN+rVV10 of a compound of Pb, Bi or Po can be far wider than the real one, as it is in PbTe and Bi₂Te₃.", "With spin–orbit coupling a gap in r²SCAN+rVV10 is usually too narrow, unless the bands are inverted, so it needn't be nearer the real one than the gap without."], "structure": {"cell": {"a": 13.819, "b": 4.163, "c": 25.091, "beta": 96.81}, "sites": [["Cs", "2e", 0.0792, 0.25, 0.1182], ["Cs", "2e", 0.7768, 0.25, 0.6391], ["Bi", "2e", 0.0761, 0.25, 0.5634], ["Bi", "2e", 0.3109, 0.25, 0.8301], ["Bi", "2e", 0.4508, 0.25, 0.5595], ["Bi", "2e", 0.4522, 0.25, 0.0704], ["Bi", "2e", 0.6252, 0.25, 0.7872], ["Bi", "2e", 0.6159, 0.25, 0.3084], ["Bi", "2e", 0.7741, 0.25, 0.0327], ["Bi", "2e", 0.9313, 0.25, 0.2674], ["Se", "2e", 0.0089, 0.25, 0.3721], ["Se", "2e", 0.0967, 0.25, 0.9765], ["Se", "2e", 0.243, 0.25, 0.7192], ["Se", "2e", 0.2549, 0.25, 0.2359], ["Se", "2e", 0.3982, 0.25, 0.9509], ["Se", "2e", 0.4, 0.25, 0.45], ["Se", "2e", 0.5276, 0.25, 0.6806], ["Se", "2e", 0.5349, 0.25, 0.1825], ["Se", "2e", 0.6872, 0.25, 0.9122], ["Se", "2e", 0.6905, 0.25, 0.4148], ["Se", "2e", 0.8205, 0.25, 0.1463], ["Se", "2e", 0.8904, 0.25, 0.514], ["Se", "2e", 0.9531, 0.25, 0.7616]], "relaxed_in": "r²SCAN+rVV10", "starting_structure": "a calculated one from the Materials Project"}, "values": {"filled_shells": {"Cs 5p": {"electrons_per_atom": 6.0, "centre_eV": -8.35, "lower_mark_eV": -8.7, "upper_mark_eV": -8.1}, "Bi 6s": {"electrons_per_atom": 2.0, "centre_eV": -10.55, "lower_mark_eV": -13.8, "upper_mark_eV": -4.2}, "Bi 6p": {"electrons_per_atom": 2.3, "centre_eV": null, "lower_mark_eV": null, "upper_mark_eV": -2.0}, "Se 4p": {"electrons_per_atom": 4.6, "centre_eV": -2.33, "lower_mark_eV": -5.0, "upper_mark_eV": -0.8}}, "shares_within_0.3_eV_of_the_valence_band_top_percent": {"Se 4p": 77, "Bi 6p": 10, "Bi 6s": 9, "the rest": 4}, "shares_within_0.3_eV_of_the_conduction_band_bottom_percent": {"Bi 6p": 63, "Se 4p": 20, "Bi 6s": 1, "the rest": 17}, "shares_of_the_highest_filled_state_percent": {"Se 4p": 82, "Bi 6s": 10, "Bi 6p": 5, "the rest": 3}, "shares_of_the_lowest_empty_state_percent": {"Bi 6p": 65, "Se 4p": 17, "Bi 6s": 1, "the rest": 18}}, "ground_state": {"method": "r²SCAN+rVV10", "program": "our DFT code", "energy_above_hull_meV_per_atom": 2, "magnetic_order": "none"}, "notes_on_the_results": {"notes": ["Part of Bi 6p lies far down, among the s bands, which pull its lower mark down to −10.9 eV, and can pull its centre too, which comes out at −4.01 eV, so neither is given as a value.", "The highest energy at which Cs 5p holds most of the states is −7.94 eV, and the next band begins 2.45 eV above that."]}, "run_times": {"this_property": ["Our DFT code, r²SCAN+rVV10 single point with density of states (46 atoms, 63 k-points, 156-point k-mesh for the density of states): 11 min on 16 vCPUs (Intel Xeon)."]}}